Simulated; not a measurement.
{"formula": "Mg14GaSn", "space_group": "Amm2", "property": "Bader charges", "method": {"name": "r²SCAN, with Bader's analysis of the density", "program": "our DFT code", "known_error": "In our tests on over 100 crystals, our DFT code's and VASP's mean charges of an element differed by 0.01 e in the median, and by about 0.3 e at most, in perchlorates, where our DFT code's match a calculation with all the electrons."}, "notes": ["A Bader charge is not an oxidation state: in a salt it's usually smaller, and in an alloy it also counts how the atoms share the space.", "Our own script averages the atoms' charges, and gives any maximum of the density on a bond between two like atoms of a non-metal or metalloid to those atoms.", "Electrons between the atoms, as in an electride, count as an atom's unless the density has a maximum there.", "The values leave out spin–orbit coupling."], "caution": "Some of these results are doubtful; see the notes after them.", "structure": {"cell": {"a": 10.186, "b": 6.407, "c": 10.854}, "sites": [["Mg", "2a", 0, 0, 0], ["Mg", "2a", 0, 0, 0.4992], ["Mg", "4c", 0.2489, 0, 0.6701], ["Mg", "4c", 0.2529, 0, 0.1691], ["Mg", "4d", 0, 0.2493, 0.2515], ["Mg", "4e", 0.5, 0.2494, 0.7493], ["Mg", "8f", 0.2572, 0.2455, 0.9206], ["Ga", "2b", 0.5, 0, 0.0048], ["Sn", "2b", 0.5, 0, 0.5022]], "relaxed_in": "r²SCAN", "starting_structure": "a calculated one from the Alexandria database"}, "values": {"mean_charges_e": {"Mg": null, "Ga": -1.95, "Sn": -2.63}, "mean_basin_volumes_Å3": {"Mg": 15.3, "Ga": 38.3, "Sn": 48.9}, "electrons_outside_the_atoms_per_formula_unit": null}, "ground_state": {"method": "r²SCAN", "program": "our DFT code", "energy_above_hull_meV_per_atom": 57, "magnetic_order": "none"}, "notes_on_the_results": {"notes": ["The density has maxima away from the nuclei, whose 5.35 electrons per formula unit belong to no atom.", "Some are so faint that a small change of the density could remove them. Mg has +0.71 e with them and about +0.33 without, so its charge is not settled.", "The basins leave out 15% of the cell, where the density is under 0.001 electrons per bohr³ or belongs to no atom.", "The remaining notes are on the crystal's structure and ground state.", "Another structure of this formula, one from the Materials Project in space group P-6m2, lies 11 meV per atom below the crystal."]}, "run_times": {"this_property": ["Our DFT code, r²SCAN single point with Bader charges (16 atoms, 648 k-points): 57 s on 16 vCPUs (Intel Xeon)."]}}